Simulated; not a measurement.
{"formula": "BiAsO4", "space_group": "P2_1/c", "property": "Seebeck coefficient against doping and temperature", "of": {"carriers": "holes"}, "method": {"name": "Boltzmann equation at a constant relaxation time, on HSE06's bands with spin–orbit coupling, as our own script fitted them to its levels and r²SCAN's", "program": "The DFT code and BoltzTraP2 26.3.1", "known_error": "In our only tests with gaps over 1 eV in r²SCAN, on three oxides and TiCoSb, whose gaps reach 2.2 eV, it fell short of all 14 measured coefficients, typically by a third."}, "notes": ["BoltzTraP2 interpolated the bands from 291 k-points that symmetry leaves distinct, and misses further points near the edges by about 1 meV.", "Each mass is that of one parabolic band with as many holes and the same conductivity or Seebeck coefficient.", "The values without an axis are for grains of all orientations side by side. In so low a symmetry the axes are the conductivity's principal ones, which are found anew at each doping and temperature.", "While one sign of carrier conducts, the coefficient depends on how the relaxation time changes with energy, and not on its length. The second set of values has scattering in proportion to the density of states, which in doped crystals missed measurements by more, nearly always falling short, and sometimes had the wrong sign.", "Doping only moves the Fermi level in the static crystal's bands, which is crude at 10²¹ per cm³. Phonon drag and polarons are left out, and whether the crystal can be so doped or so heated isn't calculated.", "The remaining notes are on the crystal's structure and ground state.", "With spin–orbit coupling a gap in r²SCAN is usually too narrow, so it needn't be nearer the real one than the gap without."], "caution": "Some of these results are doubtful; see the notes after them.", "values": {"net_doping_per_cm3": [1e+18, 1e+19, 1e+20, 1e+21], "seebeck_coefficient_microvolt_per_K": {"300 K": [723, 524, 327, 135], "600 K": [780, 582, 383, 185], "900 K": [812, 614, 416, 217]}, "seebeck_coefficient_with_scattering_by_density_of_states_microvolt_per_K": {"300 K": [680, 482, 285, 95], "600 K": [762, 563, 366, 175], "900 K": [823, 624, 427, 236]}, "seebeck_coefficient_by_axis_microvolt_per_K": {"best conducting": {"300 K": [714, 516, 318, 128], "600 K": [774, 575, 377, 179], "900 K": [806, 608, 409, 211]}, "second": {"300 K": [744, 546, 348, 151], "600 K": [790, 592, 393, 192], "900 K": [821, 622, 424, 225]}, "third": {"300 K": [737, 538, 340, 148], "600 K": [799, 601, 402, 205], "900 K": [829, 631, 432, 233]}}, "conductivity_over_relaxation_time_1e18_per_ohm_m_s": {"300 K": [0.01, 0.1, 1.0, 8.9], "600 K": [0.0068, 0.068, 0.67, 6.0], "900 K": [0.005, 0.05, 0.5, 4.6]}, "conductivity_over_relaxation_time_by_axis_1e18_per_ohm_m_s": {"best conducting": {"300 K": [0.022, 0.22, 2.1, 18], "600 K": [0.013, 0.13, 1.3, 12], "900 K": [0.0097, 0.097, 0.96, 8.7]}, "second": {"300 K": [0.0065, 0.065, 0.65, 6.3], "600 K": [0.0048, 0.048, 0.48, 4.4], "900 K": [0.0037, 0.037, 0.37, 3.5]}, "third": {"300 K": [0.0028, 0.028, 0.28, 2.6], "600 K": [0.0021, 0.021, 0.21, 1.9], "900 K": [0.0017, 0.017, 0.17, 1.6]}}, "fermi_level_below_the_valence_band_top_eV": {"300 K": [-0.16, -0.1, -0.04, 0.03], "600 K": [-0.38, -0.26, -0.14, -0.01], "900 K": [-0.61, -0.43, -0.25, -0.06]}, "conductivity_mass_in_electron_masses": {"300 K": [2.7, 2.7, 2.8, 3.2], "600 K": [4.2, 4.2, 4.2, 4.7], "900 K": [5.6, 5.6, 5.6, 6.1]}, "seebeck_mass_in_electron_masses": {"300 K": [5.9, 5.9, 5.8, 5.3], "600 K": [4.6, 4.6, 4.6, 4.2], "900 K": [3.9, 3.9, 3.9, 3.7]}, "highest_power_factor_over_relaxation_time_1e10_W_per_m_K2_s": {"300 K": 18, "600 K": 21, "900 K": 22}, "doping_at_that_power_factor_per_cm3": {"300 K": 6e+20, "600 K": 9e+20, "900 K": 1e+21}, "seebeck_coefficient_at_that_power_factor_microvolt_per_K": {"300 K": 178, "600 K": 195, "900 K": 217}, "gap_of_these_bands_eV": 4.3}, "structure": {"cell": {"a": 6.744, "b": 7.206, "c": 8.301, "beta": 126.66}, "sites": [["Bi", "4e", 0.1971, 0.1323, 0.2824], ["As", "4e", 0.3137, 0.6636, 0.202], ["O", "4e", 0.1347, 0.6433, 0.6124], ["O", "4e", 0.1629, 0.5035, 0.2372], ["O", "4e", 0.3599, 0.6018, 0.0267], ["O", "4e", 0.3878, 0.2076, 0.1084]], "relaxed_in": "r²SCAN", "starting_structure": "a measured one from the Crystallography Open Database"}, "ground_state": {"method": "r²SCAN", "program": "dft", "energy_above_hull_meV_per_atom": 0, "magnetic_order": "none"}, "notes_on_the_results": {"notes": ["The bands are r²SCAN's, corrected by a fit to HSE06's own levels at 36 k-points. Near the edges the fit misses a point that is left out of it by about 7 meV, on average.", "The bands have a gap of 4.30 eV, against a gap of 3.47 eV in r²SCAN with spin–orbit coupling.", "Within 0.3 eV of their top, the valence bands have maxima at the zone-boundary point k = (0.5, 0, 0) (one valley), at a point near k = (0.5, 0.3, −0.5) (one valley, 0.10 eV lower) and at Γ (one valley, 0.25 eV lower). Here k is in the reciprocal axes of the conventional cell. Valleys with a barrier of under 15 meV between them count as one.", "The highest power factor is sought among the dopings of 10¹⁷ to 10²¹ per cm³ that give the coefficient the carriers' own sign, and leave the Fermi level within 0.5 eV of the gap. At 900 K it is still rising at one of those limits.", "The remaining notes are on the crystal's structure and ground state.", "Without spin–orbit coupling, a wide gap in r²SCAN of an oxide of Bi is typically within about 10% of the measured edge of absorption."]}, "run_times": {"this_property": ["r²SCAN+SOC single point with band energies, 9 runs (24 atoms, 36 k-points): from 19 s (bands at 6 k-points) to 60 s (bands at 55 k-points) on 16 vCPUs (AMD EPYC), summing to 6.0 min.", "Gaussian-process model of a hybrid's correction to the bands, 3 runs: 2 to 3 s each on 4 vCPUs (AMD EPYC), summing to 7 s.", "HSE06+SOC single point with band energies, 4 runs (24 atoms, 12 k-points, light settings): from 67 s (bands at 6 k-points) to 83 s (bands at 9 k-points) on 32 vCPUs (AMD EPYC), summing to 5.0 min.", "BoltzTraP2, band interpolation and Boltzmann transport (24 atoms, 16 bands, 291 irreducible k-points): 7 s on 4 vCPUs (AMD EPYC).", "BoltzTraP2, band interpolation and search for valleys (24 atoms, 16 bands, 291 irreducible k-points): 3 s on 4 vCPUs (AMD EPYC).", "Together these used 4.3 vCPU-hours."]}}